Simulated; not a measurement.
{"formula": "As2O5", "space_group": "P2_12_12_1", "property": "point defect", "of": {"defect": "Mo on As's site", "site": ["As", "4a", 0.1221, 0.6528, 0.902]}, "method": {"name": "HSE06 supercell at one k-point, with the atoms held where r²SCAN left them after a search in PBEsol, and corrected for its size", "program": "VASP 6.6.1, with our DFT code for the band gap and the permittivities, and pydefect 0.10.1 for the correction"}, "notes": ["Where Mo has a partly filled d or f shell, its levels are less sure, since its structures and spins come from semilocal functionals, and a hybrid too can misplace such a shell.", "Each charge's spin was chosen at a k-point that splits degenerate levels, and in PBEsol unless another came close there, so a higher one may be the true one. Only the nearest neighbours are listed, so longer bonds may be left out.", "The remaining notes are on the crystal's structure and ground state.", "The gap in r²SCAN is typically 20 to 30% too narrow, by our tests."], "caution": "Some of these results are doubtful; see the notes after them.", "structure": {"cell": {"a": 4.643, "b": 8.49, "c": 8.692}, "sites": [["As", "4a", 0.1156, 0.0326, 0.284], ["As", "4a", 0.1221, 0.6528, 0.902], ["O", "4a", 0.0492, 0.0049, 0.4748], ["O", "4a", 0.0965, 0.3161, 0.5408], ["O", "4a", 0.1392, 0.1088, 0.7538], ["O", "4a", 0.1755, 0.52, 0.3306], ["O", "4a", 0.2109, 0.2233, 0.2525]], "relaxed_in": "r²SCAN", "starting_structure": "a measured one from the Crystallography Open Database"}, "values": {"host_band_gap_eV": 3.77, "stable_charges": [1, 0, -1], "transition_levels": [{"charges": "+1/0", "above_valence_band_eV": 2.48, "below_conduction_band_eV": 1.29}, {"charges": "0/-1", "above_valence_band_eV": 3.63, "below_conduction_band_eV": 0.13}]}, "ground_state": {"method": "r²SCAN", "program": "our DFT code", "energy_above_hull_meV_per_atom": 0, "magnetic_order": "none"}, "notes_on_the_results": {"notes": ["Charges from +1 to −1 were calculated, in a supercell of 84 atoms whose images lie 9.7 Å apart. There, at one mean-value k-point, away from Γ, VASP relaxed 13 defect structures with PBEsol, and then, with r²SCAN, the best at each charge that the defect held. A relaxation stops, often at its first step in the second functional, once it is predicted to gain under 4 meV more in the first or 8 meV in the second, and that gain is counted. One that runs out of steps may have up to 50 meV left. The size correction (after Kumagai and Oba) uses a static permittivity of 7.9 to 10.5 by axis. Of two sites it is on the one that is lowest at a charge of +1, by 0.08 eV in PBEsol. Its other charges were started only there, and on another site its levels may differ.", "VASP then ran HSE06 on three of the defect's structures and on the perfect cell, with the atoms held. Those are the states that were stable in r²SCAN or might become so, with any other spin that lay lowest in PBEsol but that neither of the two could hold, and the hybrid hasn't tested any other charge. The valence-band top is the perfect cell's highest level, moved by r²SCAN's step from its k-point to the true top, and the gap of 3.8 eV is HSE06's by our DFT code.", "As the Fermi level rises through the gap, the defect's charge goes from +1 to 0, then −1. (+1/0) lies 2.48 eV above the valence-band top and 1.29 eV below the conduction-band bottom. (0/−1) lies 3.63 eV above the valence-band top and 0.13 eV below the conduction-band bottom.", "Counting from the valence-band top, the study from r²SCAN's energies, in the same gap, has (+1/0) at 2.70 eV.", "At a charge of +1, it has 6 O at 1.83 to 1.93 Å, where As had 6 O at 1.79 to 1.86 Å. At a charge of 0, with one unpaired electron and 89% of the atoms' spin on one Mo, it has 6 O at 1.87 to 1.99 Å, where As had 6 O at 1.79 to 1.86 Å. At a charge of −1, with two unpaired electrons and 88% of the atoms' spin on one Mo, it has 6 O at 1.91 to 2.03 Å, where As had 6 O at 1.79 to 1.86 Å.", "At a charge of +1, HSE06 leaves a force of 1.0 eV/Å, net of any in the perfect cell, on an atom, so that state might gain up to some tenths of an eV by relaxing.", "HSE06 often makes so wide a gap too narrow, by a few tenths of an eV or, in the widest, by over 2 eV, so levels may lie further from one edge or both than is given, and one just inside the true gap may be missed."], "on_the_method": {"known_error": "Twenty donors' levels were 0.13 eV from measured ones on average, but the eight deeper than 0.1 eV were 0.3 off and the worst 1.2."}}, "run_times": {"this_property": ["Our DFT code, r²SCAN single point (28 atoms, 45 k-points): 20 s on 4 vCPUs (Intel Xeon).", "Our DFT code, HSE06 single point (28 atoms, 45 k-points): 86 s on 16 vCPUs (AMD EPYC).", "Our DFT code, r²SCAN single point with band energies (28 atoms, 72 k-points, bands at 4 k-points): 37 s on 4 vCPUs (Intel Xeon).", "Our DFT code, r²SCAN DFPT Γ-point phonons, permittivity and Born charges with their ground state (28 atoms, 54 k-points, further k-points of its own for the field's response): 2.8 min on 16 vCPUs (AMD EPYC).", "pydefect, finite-size charge corrections, 15 runs: 2 to 3 s each on 4 vCPUs (AMD EPYC), summing to 34 s.", "Its runs, timed or not, include those on the perfect crystal, and the semilocal search for the defect's structures."]}}